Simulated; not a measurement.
{"formula": "TiCo6P4", "space_group": "P-6m2", "property": "optical response and colour of a metal", "method": {"name": "r²SCAN", "program": "dft", "known_error": "In our tests on 21 metals, its reflectance near 633 nm missed the measured one by 4 percentage points in the median, but by 19 to 28 in copper, TiN and AuAl₂, and in an earlier test by 38 in VN."}, "notes": ["The spectrum is that of independent particles, without local fields or spin–orbit coupling. The free electrons' damping isn't calculated, but taken as 0.1 eV. The transitions between bands are smeared by 0.1 eV, and their lifetimes, which would smooth peaks and dips, are left out.", "A reflectance is a flat surface's at normal incidence, and the colour is that of its mirror reflection in daylight. They and ε are means over polarisations. The film is free-standing and has that mean ε, and the sunlight is AM1.5G. The sphere is far smaller than the wavelength, and a value for a range is a mean over photon energy.", "These are the figures of the magnetic order that is given, and can change much with that order. The plasma energy and colour can be far off if the moments are false.", "The lowest plasmon is taken as the first energy at which ε₁ rises through zero with an ε₂ under 2, or under 5 if that zero is sharp. The strongest peak of energy loss can lie far higher. Over 8 eV ε₁ often grazes zero, so the plasmon can be many eV wide, and another zero could have counted. Its energy hasn't been tested against measurement.", "The remaining notes are on the crystal's structure and ground state.", "r²SCAN puts the magnetic metals Cr, Fe and Co too low in energy beside many of their compounds, so one that has been made can seem unstable, most of all where that element is among its competing phases.", "r²SCAN can give a metal moments that are too large, or that the real one lacks, and can choose the wrong order."], "values": {"unscreened_plasma_energy_of_free_electrons_eV": 1.63, "least_unscreened_plasma_energy_over_polarisations_eV": 1.45, "polarisation_of_plasmon_and_onset": "along c", "lowest_plasmon_eV": 21.86, "interband_onset_eV": null, "reflectance_percent": {"450 nm": 51, "550 nm": 54, "633 nm": 54, "650 nm": 54}, "permittivity_at_633_nm": {"ε1": 11, "ε2": 27}, "interband_ε2": {"0.5 eV": 30, "0.75 eV": 34, "1 eV": 30, "1.25 eV": 23, "1.5 eV": 24, "2 eV": 26, "3 eV": 16, "5 eV": 9.2}, "colour_CIELAB": {"L*": 78, "a*": -2, "b*": 3, "C*": 3}, "sunlight_absorbed_by_an_opaque_piece_percent": 47, "daylight_through_a_10_nm_film_percent": 18, "width_of_hyperbolic_range_eV": 0.0, "absorption_of_a_small_sphere_in_water_um2_per_um3": {"400 to 700 nm": 11, "700 to 1350 nm": 3.6}, "mean_interband_ε2_from_800_to_2500_nm": 29}, "structure": {"cell": {"a": 6.446, "c": 3.387}, "sites": [["Ti", "1a", 0, 0, 0], ["Co", "3j", 0.534, 0.466, 0], ["Co", "3k", 0.1986, 0.8014, 0.5], ["P", "1c", "1/3", "2/3", 0], ["P", "3k", 0.8154, 0.1846, 0.5]], "relaxed_in": "r²SCAN", "starting_structure": "a calculated one, made by putting other elements into a structure from the Materials Project or the Crystallography Open Database and relaxing it with the learned potential PET-OMat"}, "ground_state": {"method": "r²SCAN", "program": "dft", "energy_above_hull_meV_per_atom": 32, "magnetic_order": "ferromagnetic"}, "notes_on_the_results": {"notes": ["The free electrons' plasma energy is 1.63 eV (1.4 across c and 1.9 along c). The plasmon is given for light polarised along c, where the crystal conducts best. That polarisation's ε₁ first rises through zero at 0.24 eV, but with an ε₂ of 41 that is too damped to count as a plasmon. The lowest zero that is sharp, or has little loss, is the plasmon at 21.86 eV.", "Up to 8 eV, the mean ε₂ of the transitions between bands has local peaks of 35 at 0.8 eV and 26 at 1.9 eV. For light polarised along c, the ε₂ of the transitions between bands is already over 1 at 0.3 eV, the lowest energy that is looked at, so no onset is given. A clear window, in which it stays under 1 just above the plasmon, is looked for only where the plasmon lies under 5 eV.", "The absorption of a small sphere of it in water has no strong, clear peak between 0.5 and 5 eV, but rises to 47 μm² per μm³ by 5 eV. The sphere's plasmon needs ε₁ near −3.5 and a small ε₂.", "From 7.21 eV to 7.90 eV, ε₁ is negative for one polarisation and positive for another, and that is the widest of several such stretches. But to count as hyperbolic it has to be larger in size than ε₂ in both, and no such range is 0.05 eV wide. Within that stretch it comes nearest at 7.48 eV, where ε is −0.99 + 7.5i across c and 0.98 + 7.5i along c."]}, "run_times": {"this_property": ["r²SCAN single point with independent-particle optics (11 atoms, 1,024 k-points, 146 bands, k·p interpolation between the k-points, spin-polarised): 2.2 min on 16 vCPUs (AMD EPYC)."]}}